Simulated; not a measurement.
{"step": "AlH2(hfac)* → AlH(hfac)* + H*", "abbreviations": {"hfac": "hexafluoroacetylacetonate, C5HO2F6"}, "face": "η₂-CuAl(001)", "about": "Part of a network of reactions for the thermal atomic layer deposition of CuAl on itself. The slab was cut from the crystal at rev-vdW-DF2's lattice (a = 12.064, b = 4.085, c = 6.914 Å), and is 11.3 Å thick, with its lowest 70% of atoms held and Al and Cu outermost. That cell is monoclinic, with β = 124.9°. In rev-vdW-DF2 it had the lowest surface energy of 43 endings of 6 low-index faces that aren't polar, each in its smallest cell, at chemical potentials midway between those of the film's equilibria with its two neighbouring solids. In rev-vdW-DF2's tests of this slab with Cl, CO and an adatom, a finer k-mesh than the energies' moved an energy of adsorption by up to 0.02 eV (1.6%), a wider cell (where the site was the same) by 0.01 eV (1.1%), and more held layers by 0.05 eV (3.6%), where the percentages are of those energies' mean size. The film is taken to be this form of the crystal, though it may grow in another, or be amorphous.", "method": "Plane-wave PAW DFT in our DFT code. rev-vdW-DF2 made the structures and vibrations, from starts that learned potentials proposed, and r²SCAN+rVV10, optB88-vdW and RPBE are single points on those structures. optB88-vdW is close kin to rev-vdW-DF2, so their agreement shows little, and RPBE has no dispersion, so it binds large fragments too weakly. A star marks what is adsorbed. Each fragment is alone in its cell on a clean face, where a film that grows is crowded and rough. Energies are electronic, with no zero-point energy unless they say so. The slab is Al72Cu66, with its lowest 96 atoms held, in a cell of 1.48 nm² by 30 Å, with a dipole correction. Its k-mesh is 2×2 shifted for structures and 3×3 shifted for energies, which are extrapolated from a Gaussian smearing of 0.2 eV. Each energy had a search for lower electronic states. rev-vdW-DF2's also tested for a magnet, and the other methods have spin only where it found one. Wavenumbers are with the slab held still, so by the reduced mass the stretch of a bond to one of its atoms is too low, by up to about half where that atom is much the lighter. Reactants and products are each at their lowest found, and apart, from runs that aren't among those timed here. Free molecules and solids were relaxed in rev-vdW-DF2 too, in cells and meshes of their own, and each method has one cutoff for them and the slab. Atoms count as bonded within 1.22 times the sum of their covalent radii plus 0.1 Å, and hollows of different stacking aren't told apart.", "search": "The learned potential PET-MAD began 18 scans and 40 guesses with the bonds half made, and refined the lowest, which it also tried at 24 other places. Another learned potential climbed from 32 copies of the lowest tops. DFT tried 4 of the lowest paths, and a lower one may exist. Moves between sites and conformers are taken to be faster than the step. One calculator jumped between all these structures, which is the likely cause of any warning on its trajectory's energy.", "known_errors": ["Against 15 barriers of small molecules on Ru, Rh, Ir and NiAl, derived from measurements (three are those of functionals that match molecular beams, one of them RPBE), the mean absolute error was 0.41 eV (46% of the mean size) in rev-vdW-DF2, 0.50 (55%) in r²SCAN+rVV10, 0.35 (39%) in optB88-vdW and 0.16 (18%) in RPBE. On average rev-vdW-DF2 put the 7 from the gas 0.56 eV (77%) too low, the 5 splittings on the surface 0.29 eV (31%) too low and the 3 recombinations 0.28 eV (22%) too high. In rev-vdW-DF2, 29 differences between them of over 0.2 eV (0.87 on average) were 58% off, and 86% had the right sign. So rev-vdW-DF2 missed our pass mark (0.2 eV and 25%, with differences under 50% off and 85% right in sign). RPBE met it. Trends between faces are barely tested. No measured case had a halogen, a precursor or a large ligand, or was on Mo or a silicide.", "In all 26 whole reactions that were checked against tabulated enthalpies (of metal halides, carbonyls and RuO₄), all four methods put the way from the gaseous precursor to the film too far uphill, by a mean 1.6 to 1.9 eV a molecule (47% to 57% of the mean size). Their spread doesn't show this error, and how it's shared among the steps is unknown.", "A random 162 steps were searched again on PET-MAD alone, about three times as hard and from another seed. In rev-vdW-DF2 its top was over 0.1 eV lower (about 14% of a typical barrier) in 24, and that much higher in 11. Only 10 of the lower ones were converged saddles that lead to the products, and those were at most 0.5 eV lower.", "As a test of the program alone, VASP made r²SCAN+rVV10 single points on the same structures for 1099 steps of smaller fragments without spin. Its barriers differed from our DFT code's by a mean 0.004 eV (0.6% of their mean size), and by at most 0.03."], "outcome": "The top is a saddle that was converged on DFT's forces, with a negative curvature along its mode. DFT relaxations from its two sides gave the structures before and after it. Those could stop at 0.05 eV/Å, so either may be a shelf and no true minimum.", "top_above_the_reactants_eV": {"rev-vdW-DF2": 0.61, "r²SCAN+rVV10": 0.78, "optB88-vdW": 0.58, "RPBE": 0.58, "range": "0.20 eV, 31% of their mean size (0.20 eV without RPBE)"}, "top_above_the_free_molecule_eV": {"rev-vdW-DF2": -2.77, "r²SCAN+rVV10": -2.9, "optB88-vdW": -3.02, "RPBE": -1.05, "range": "1.97 eV, 81% of their mean size (0.25 eV without RPBE)", "signs": "agree"}, "reaction_energy_eV": {"rev-vdW-DF2": 0.06, "r²SCAN+rVV10": 0.11, "optB88-vdW": 0.02, "RPBE": 0.07, "range": "0.09 eV, of values near zero (0.09 eV without RPBE)", "signs": "too near zero to tell"}, "rates": {"about": "By transition-state theory, at kT/h over the highest in free energy of the top and the two sides, with no tunnelling, diffusion or count of equivalent paths. Where two fragments meet, a constant is per site, and is to be multiplied by both coverages. The adsorbate's atoms vibrate harmonically on a rigid slab, with imaginary modes and those under 50 cm⁻¹ raised to that, which understates the entropy of what is loosely bound.", "°C": [200, 300, 400], "forward": {"rev-vdW-DF2_zero_point_change_to_the_top_eV": -0.07, "rev-vdW-DF2_prefactor_over_the_top_at_300_°C_per_s": "1.1e+13", "log10_rate_constant_per_s": {"rev-vdW-DF2": [7.3, 8.4, 9.1], "r²SCAN+rVV10": [5.5, 6.8, 7.8], "optB88-vdW": [7.6, 8.6, 9.3], "RPBE": [7.6, 8.6, 9.3], "range": [2.1, 1.8, 1.5], "range_without_RPBE": [2.1, 1.8, 1.5]}}, "backward": {"rev-vdW-DF2_zero_point_change_to_the_top_eV": -0.05, "rev-vdW-DF2_prefactor_over_the_top_at_300_°C_per_s": "9.7e+12", "log10_rate_constant_per_s": {"rev-vdW-DF2": [7.6, 8.6, 9.3], "r²SCAN+rVV10": [6.3, 7.5, 8.3], "optB88-vdW": [7.6, 8.5, 9.2], "RPBE": [8.0, 8.9, 9.5], "range": [1.7, 1.4, 1.2], "range_without_RPBE": [1.3, 1.1, 1.0]}}, "from_the_gas": {"about": "Of an ideal gas that is trapped at every collision, and then either leaves or takes this step, on 15 sites a nm².", "collisions_per_site_and_s_at_10_Pa": [5300.0, 4800.0, 4400.0], "log10_chance_per_collision": {"rev-vdW-DF2": [0.0, 0.0, 0.0], "r²SCAN+rVV10": [0.0, 0.0, 0.0], "optB88-vdW": [0.0, 0.0, 0.0], "RPBE": [0.0, 0.0, 0.0], "range": [0.0, 0.0, 0.0], "range_without_RPBE": [0.0, 0.0, 0.0]}}}, "in_rev-vdW-DF2": {"apart": {"AlH2(hfac)*": "Al to 3 Al and 1 Cu; H to 1 Al; O to 1 Al (×2); C to 1 Al", "AlH(hfac)*": "Al to 2 Al and 1 Cu; O to 1 Al (×2); C to 1 Al", "H*": "H to 1 Al"}, "along_the_path": {"before": {"eV_against_the_top_on_the_structures_mesh": -0.58, "parting_Al1–H3_Å": 1.92, "bonded": "Al to 3 Al and 1 Cu; H to 1 Al; O to 1 Al (×2); C to 1 Al"}, "top": {"eV_against_the_top_on_the_structures_mesh": 0.0, "parting_Al1–H3_Å": 3.92, "bonded": "Al to 1 Al and 1 Cu; H to 1 Al; O to 1 Al (×2); C to 1 Al"}, "after": {"eV_against_the_top_on_the_structures_mesh": -0.26, "parting_Al1–H3_Å": 4.91, "bonded": "Al to 1 Al and 1 Cu; H to 1 Al; O to 1 Al (×2); C to 1 Al"}}, "at_the_top": {"bonds_to_the_slab_Å": {"Al1–Cu(s)": [2.56], "Al1–Al(s)": [2.77], "H3–Al(s)": [1.72], "O4–Al(s)": [1.91], "C8–Al(s)": [2.21], "O9–Al(s)": [1.86]}, "own_bonds_Å": {"Al1–H2": 1.58, "Al1–O4": 1.9, "O4–C5": 1.4, "C5–C6": 1.35, "C6–C8": 1.48, "Al1–O9": 1.89, "C8–O9": 1.46, "C8–C10": 1.52, "C10–F11": 1.36, "C10–F12": 1.36, "C10–F13": 1.37, "C5–C14": 1.51, "C14–F15": 1.35, "C14–F16": 1.37, "C14–F17": 1.35}, "bader_charge_e": -2.04, "bader_charges_e": {"Al1": 2.04, "O4": -1.43, "C5": 0.44, "C6": -0.01, "C8": 0.02, "O9": -1.43, "C10": 1.7, "F11": -0.62, "F12": -0.64, "F13": -0.66, "C14": 1.74, "F15": -0.61, "F16": -0.64, "F17": -0.63}, "work_function_eV": {"clean": 4.1, "with_it": 4.72}, "d_band_centre_of_the_bonded_atoms_when_clean_eV": -3.42, "largest_move_of_a_slab_atom_Å": 0.48, "wavenumbers_cm-1": "250i 34 41 53 55 62 82 100 143 151 173 202 226 271 286 293 312 339 358 401 432 472 492 496 506 543 560 586 591 596 619 651 684 739 779 836 869 920 992 1045 1057 1077 1098 1130 1176 1257 1261 1291 1625 1884 3103", "structure_Å": "Al1 0.00 0.00 2.02; H2 -0.25 -0.45 3.52; H3 2.34 -3.09 1.41; O4 1.87 0.32 1.86; C5 2.29 1.36 2.70; C6 1.68 2.55 2.79; H7 2.11 3.28 3.49; C8 0.46 2.98 2.08; O9 -0.33 1.82 1.67; C10 -0.40 3.81 3.02; F11 -0.77 3.14 4.14; F12 0.28 4.92 3.42; F13 -1.56 4.23 2.44; C14 3.43 0.96 3.59; F15 3.07 -0.06 4.41; F16 4.51 0.51 2.88; F17 3.86 1.98 4.36; Al(s) -0.99 1.55 -0.06; Cu(s) -1.50 -0.95 0.17; Al(s) 3.64 -3.37 0.30; Al(s) 2.60 0.43 0.09; Al(s) 1.12 4.14 0.32"}}, "notes": ["Whatever has over nine atoms other than H is in a wider cell than the rest. Each energy is taken against its own cell's clean slab.", "No barrier was sought between the gas and its adsorbed state."], "run_times": ["a search for a fragment's poses with the learned potential PET-MAD (155 atoms): 1,961 s on 16 vCPUs (AMD EPYC).", "a search for a step's saddles with the learned potential PET-MAD (155 atoms): 1,975 s on 16 vCPUs (AMD EPYC).", "rev-vdW-DF2 search for a saddle and its ends in our DFT code, with the learned potential PET-MAD choosing the steps, 2 runs (155 atoms): 1,851 to 2,728 s each on 16 vCPUs (Intel Xeon).", "rev-vdW-DF2 relaxation of a slab in our DFT code (138 atoms): 83 s on 16 vCPUs (AMD EPYC).", "rev-vdW-DF2 single point on a slab in our DFT code, with a search for lower electronic states, 2 runs (138 atoms): 58 to 892 s each on 16 vCPUs (AMD EPYC, Intel Xeon).", "r²SCAN+rVV10 single point on a slab in our DFT code, with a search for lower electronic states, 2 runs (138 to 155 atoms): 311 to 504 s each on 16 vCPUs (AMD EPYC, Intel Xeon).", "optB88-vdW single point on a slab in our DFT code, with a search for lower electronic states, 2 runs (138 to 155 atoms): 146 to 238 s each on 16 vCPUs (Intel Xeon).", "RPBE single point on a slab in our DFT code, with a search for lower electronic states, 2 runs (138 to 155 atoms): 103 to 166 s each on 16 vCPUs (AMD EPYC, Intel Xeon).", "searches for saddles and their ends with a learned potential, and not DFT (155 atoms): 14 s on one shared H100.", "a run of our DFT code that needed more memory (155 atoms): 1,150 s on 16 vCPUs (Intel Xeon).", "rev-vdW-DF2 single point on a slab in our DFT code, with a search for lower electronic states (155 atoms): 484 s on 32 vCPUs (AMD EPYC).", "rev-vdW-DF2 force constants of an adsorbate by finite differences in our DFT code, 3 runs (155 atoms): 1,035 to 2,826 s each on 16 vCPUs (AMD EPYC, Intel Xeon)."]}